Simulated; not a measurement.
{"formula": "Na2MoBr6", "space_group": "R-3", "property": "magnetocrystalline anisotropy and orbital moments", "method": {"name": "r²SCAN with spin–orbit coupling, by second variation with a local stand-in for r²SCAN's exchange–correlation kernel in the spins' response", "program": "dft", "known_error": "On insulators with first-row d³ or high-spin d⁵ ions in our tests, it missed the measured anisotropy by up to 0.35 meV per magnetic atom."}, "notes": ["The finest k-mesh has 1,568 points, with 145 empty bands and a smearing of 0.1 eV.", "The remaining notes are on the crystal's structure and ground state.", "r²SCAN+U+rVV10 can choose the wrong magnetic order, or give one to a crystal that really has none."], "caution": "Some of these results are doubtful; see the notes after them.", "structure": {"cell": {"a": 7.049, "c": 17.986}, "sites": [["Na", "6c", 0, 0, 0.3194], ["Mo", "3a", 0, 0, 0], ["Br", "18f", 0.0255, 0.3078, 0.0833]], "relaxed_in": "r²SCAN+U+rVV10 (U = 2.7 eV on Mo)", "starting_structure": "a calculated one, made by putting other elements into a structure from the Materials Project or the Crystallography Open Database and relaxing it with the learned potential PET-OMat"}, "values": {"anisotropy_constant_MJ_per_m3": null}, "ground_state": {"method": "r²SCAN+U+rVV10", "program": "dft", "energy_above_hull_meV_per_atom": 49, "magnetic_order": "ferromagnetic"}, "notes_on_the_results": {"notes": ["None of the figures below is given as a value, since r²SCAN loses the gap that the crystal has in its ground state.", "Spin–orbit coupling is added to the collinear state by second variation. In r²SCAN the spin moments within atomic spheres are Mo 1.55 μB. This calculation leaves out the U, so its moments and gap differ from the ground state's. The net spin moment gives μ₀M = 0.09 T.", "The spins come out lying in the plane at right angles to c. Along c they cost 4.28 meV per magnetic atom more, so K = −2.66 MJ/m³, to within about 0.24 from the k-points and their smearing.", "Orbital moments within atomic spheres, in second variation, with the spins along c and then along a, and positive where parallel to the atom's spin: Mo −0.020 and −0.144 μB.", "The remaining notes are on the crystal's structure and ground state.", "Another structure of this formula, one from Alexandria in space group P2_1/c, lies 13 meV per atom below the crystal.", "The gap in r²SCAN+U+rVV10 may be too narrow, but a U on Mo or W can also open a gap in a crystal that is really a metal."]}, "run_times": {"this_property": ["r²SCAN single point with force-theorem magnetic anisotropy (9 atoms, 4×4×4 k-mesh, spin-polarised): 59 s on 4 vCPUs (Intel Xeon).", "r²SCAN single point with force-theorem magnetic anisotropy, 2 runs (9 atoms, 196 k-points, spin-polarised): 49 s and 3.8 min (1,568-point k-mesh for the non-self-consistent bands) on 16 vCPUs (Intel Xeon).", "pymatgen, Ewald sums of magnetic dipoles: 1 s on 4 vCPUs (AMD EPYC).", "Together these used 77 vCPU-minutes."]}}